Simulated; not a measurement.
{"formula": "TmPt2", "space_group": "Fd-3m", "property": "electric field gradients and quadrupole couplings", "method": {"name": "r²SCAN", "program": "our DFT code", "known_error": "These runs use's own PAW data, which differ from the ground state's."}, "notes": ["The gradients are for atoms at rest. Vzz is the tensor's principal value of largest size.", "Spin–orbit coupling is left out, which can move the gradients at and beside Pt. In our tests it moved some heavy elements' by next to nothing, and Bi's in Bi₂Se₃ by over half.", "We haven't compared a gradient at Pt with measurement, so the known error doesn't cover it.", "In our tests on five metals of lanthanides with 4f in the core, each relaxed in both codes, our DFT code's and VASP's gradients at atoms other than the lanthanide and Pt differed by up to a quarter, and small ones and their asymmetries by more.", "The remaining notes are on the crystal's structure and ground state.", "Tm is calculated as trivalent, with its 4f electrons held in the core, so their moment and levels are left out. Its PAW file is pslibrary's, regenerated with an added f projector that was set by agreement with VASP.", "The ground state's values with spin–orbit coupling are our DFT code's without it, plus the changes that VASP finds in r²SCAN, since our DFT code can't add it with our PAW files that hold 4f electrons in the core."], "structure": {"origin_choice": 2, "cell": {"a": 7.585}, "sites": [["Tm", "8a", 0.125, 0.125, 0.125], ["Pt", "16d", 0.5, 0.5, 0.5]], "relaxed_in": "r²SCAN", "starting_structure": "a measured one from the Crystallography Open Database"}, "values": {"sites": {"Tm": {"Vzz_1e21_V_per_m2": 0.0}, "Pt": {"Vzz_1e21_V_per_m2": -25.2, "asymmetry": 0.0, "Vzz_axis": "along ⟨111⟩"}}}, "ground_state": {"method": "r²SCAN", "program": "our DFT code", "energy_above_hull_meV_per_atom": 76, "magnetic_order_without_4f_moments": "none"}, "notes_on_the_results": {"notes": ["Among the atoms of Pt, Vzz lies along 4 different directions.", "By Löwdin's projections in our DFT code, Pt's d orbitals hold 8.94 electrons, and dxy + dx²−y² − (dxz + dyz)/2 − dz² is +0.08, with z along the axis of Vzz. These counts move charge from anions to cations, so they compare only between sites with like neighbours, and to about 0.03 electron. A positive imbalance makes Vzz more positive, but uneven p orbitals, which aren't counted, often outweigh it.", "The gradient at Pt is what is left of large parts that cancel."]}, "run_times": {"this_property": ["Our DFT code, r²SCAN single point with electric field gradients (6 atoms, 15×15×15 k-mesh): 12 s on 4 vCPUs (Intel Xeon).", "Our DFT code, r²SCAN single point with electric field gradients on a coarser k-mesh as a check (6 atoms, 12×12×12 k-mesh): 46 s on 4 vCPUs (Intel Xeon).", "Our DFT code, r²SCAN single point (6 atoms, 9×9×9 k-mesh): 6 s on 4 vCPUs (AMD EPYC).", "Together these used 4.3 vCPU-minutes."]}}